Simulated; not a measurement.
{"formula": "ZrNi4Au", "space_group": "F-43m", "property": "optical response and colour of a metal", "method": {"name": "r²SCAN", "program": "dft", "known_error": "In our tests on 21 metals, its reflectance near 633 nm missed the measured one by 4 percentage points in the median, but by 19 to 28 in copper, TiN and AuAl₂, and in an earlier test by 38 in VN."}, "notes": ["The spectrum is that of independent particles, without local fields or spin–orbit coupling. The free electrons' damping isn't calculated, but taken as 0.1 eV. The transitions between bands are smeared by 0.1 eV, and their lifetimes, which would smooth peaks and dips, are left out.", "A reflectance is a flat surface's at normal incidence, and the colour is that of its mirror reflection in daylight. They and ε are means over polarisations. The film is free-standing and has that mean ε, and the sunlight is AM1.5G. The sphere is far smaller than the wavelength, and a value for a range is a mean over photon energy. The dip is the lowest clear local minimum from 390 to 750 nm, and its place is only rough.", "These are the figures of the magnetic order that is given, and can change much with that order. The plasma energy and colour can be far off if the moments are false.", "The lowest plasmon is taken as the first energy at which ε₁ rises through zero with an ε₂ under 2, or under 5 if that zero is sharp."], "caution": "The crystal's structure or ground state is in some doubt; see the notes after the results.", "values": {"unscreened_plasma_energy_of_free_electrons_eV": 3.31, "lowest_plasmon_eV": null, "interband_onset_eV": null, "reflectance_percent": {"450 nm": 46, "550 nm": 60, "633 nm": 67, "650 nm": 67}, "permittivity_at_633_nm": {"ε1": -11, "ε2": 24}, "dip_in_reflectance": {"wavelength_nm": 440, "reflectance_percent": 45}, "interband_ε2": {"0.5 eV": 51, "0.75 eV": 74, "1 eV": 60, "1.25 eV": 50, "1.5 eV": 40, "2 eV": 23, "3 eV": 15, "5 eV": 8.8}, "plasmonic_quality_−ε1/ε2_at_633_nm": 0.46, "colour_CIELAB": {"L*": 82, "a*": 1, "b*": 13, "C*": 13}, "sunlight_absorbed_by_an_opaque_piece_percent": 37, "daylight_through_a_10_nm_film_percent": 24, "absorption_of_a_small_sphere_in_water_um2_per_um3": {"400 to 700 nm": 16, "700 to 1350 nm": 3.3}, "mean_interband_ε2_from_800_to_2500_nm": 57}, "structure": {"cell": {"a": 6.779}, "sites": [["Zr", "4a", 0, 0, 0], ["Ni", "16e", 0.6244, 0.6244, 0.6244], ["Au", "4c", 0.25, 0.25, 0.25]], "relaxed_in": "r²SCAN", "starting_structure": "a calculated one, made by putting other elements into a structure from the Materials Project or the Crystallography Open Database and relaxing it with the learned potential PET-OMat"}, "ground_state": {"method": "r²SCAN", "program": "dft", "energy_above_hull_meV_per_atom": 0, "magnetic_order": "ferromagnetic", "kind_of_order_is_decided_in_this_method": false}, "notes_on_the_results": {"notes": ["The mean ε₁ first rises through zero at 0.39 eV, but with an ε₂ of 57 that is too damped to count as a plasmon. The mean ε has no plasmon up to 24 eV.", "Up to 8 eV, the mean ε₂ of the transitions between bands has local peaks of 75 at 0.8 eV and 16 at 3.4 eV. It is already over 1 at 0.3 eV, the lowest energy that is looked at, so no onset is given.", "The absorption of a small sphere of it in water has no strong, clear peak between 0.5 and 5 eV, but rises to 61 μm² per μm³ by 5 eV. The sphere's plasmon needs ε₁ near −3.5 and a small ε₂.", "The remaining notes are on the crystal's structure and ground state.", "The magnetic order is undecided, since the lowest states are too close to rank with confidence. DFT often gives a metal weak moments that the real one lacks, so this one's may not be real."]}, "run_times": {"this_property": ["r²SCAN single point with independent-particle optics (6 atoms, 11×11×11 k-mesh, 51 empty bands, spin-polarised): 7.8 min on 4 vCPUs (AMD EPYC)."]}}